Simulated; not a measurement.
{"what": "Modifying a surface, as before an etch: added S, on bare Nb(110)", "coverage": "18 S atoms in the cell, which is 19.6 per nm², or 3/2 for each (1×1) cell of the unreconstructed face", "series": "The coverage changes, through 1, 3, 4, 6, 9, 12 and 18 in the cell.", "method": "Plane-wave PAW DFT in our DFT code, with a smooth cutoff centred on 570 eV, a shifted 3×4 mesh, a dipole correction, and Gaussian smearing of 0.2 eV, extrapolated to zero. Slabs and gases were relaxed in r²SCAN+rVV10. RPBE and rev-vdW-DF2 are single points on the r²SCAN+rVV10 structures and lattice, and of those only rev-vdW-DF2 has dispersion. The cell keeps the untreated lattice, so a modified layer can be strained. Energies have no zero-point, thermal or spin–orbit terms, and none is a barrier. Each slab's energy had a search for lower electronic states, spin-polarised ones included. Each gas is the lowest of a few shapes, in each functional's own lowest spin, which needn't be the measured ground state.", "starting_surface": "Nb₆₀, over 92.1 Å². The slab was cut from the bulk crystal, with 5 atomic layers. The lowest 2 are held at the bulk's places.", "search": "Basin hopping with short anneals, on the learned potentials PET-MAD-XS and PET-MAD-S (1.6), which have no spin, tried 27,685 structures, with the added atoms on the surface, in its bonds and beneath it. From the lowest, 200 more were tried on another learned potential. The lowest structures at a neighbouring coverage (after a further search) and with other added elements were also tried here, first on a learned potential. The structure shown was missed by this coverage's own search, and found by a further search from a neighbouring coverage's lowest. The surface's own atoms could move, but none was added or lost. A structure didn't count if a molecule had come off, if two like added atoms had bonded, if one lay among the held atoms, or if it stood over 6 Å above the starting top. DFT calculated 21 of them and relaxed 5, with PET-MAD-S choosing the optimiser's steps. DFT ranked them without spin, apart from the few that had a search for lower states, and then tried 16 of the others again with spin. The lowest in this cell needn't be the real surface's form, nor one that it can reach.", "known_errors": "This kind's check against measurements passed for structures, and missed for energies and levels. In r²SCAN+rVV10, 25 bond lengths of adatoms on metals, Si and Ge were off by a mean 1.3% (0.03 Å), and the commonest site was right in all 30 layers, though for I on Ni(100) the lowest structure was a rebuilt one, and not the measured overlayer. It overbound H, O, Cl and I on metals by a mean 12% of the bond to the free atom (0.41 eV in 14 cases, against a mark of 8%), and by 28% in the four with a halogen. On those 14, rev-vdW-DF2 erred by 12% and RPBE by 5%. They take the lowest calculated coverage, which can be below the measured one. In r²SCAN+rVV10, eight changes of a work function, ionisation energy or electron affinity were off by a mean 38% (0.51 eV, against a mark of 25%), and 11 of 12 measured signs were right. The largest error was 87% (2.6 eV), for O on diamond, where the search found a rebuilt layer that the real surface needn't have. Against nine measured enthalpies of reactions among main-group gases, the bare electronic energies were off by a mean 2% (0.16 eV) in r²SCAN+rVV10, 8% in RPBE, 5% in rev-vdW-DF2 and 2% in HSE06. Against four of tungsten's fluorides, which also lack spin–orbit coupling, r²SCAN+rVV10 overbound by a mean 7% (0.9 eV). Removal energies haven't been checked against measurements, and aren't etch rates. They can jump by several eV between coverages, with how well the hole heals. Of about 1,600 whose remaining atoms another calculation also reached, a fifth were over 10% lower with the rest in its lowest known form. RPBE's removal energies can be far below the others'. In one test each on Si, TiN and HfO₂, relaxing the slabs in RPBE at its own volume raised them by 1, 5 and 19% (up to 0.65 eV), which closed under a fifth of that difference. A second search, twice as hard and from another seed, ended over 0.05 eV a cell above or below the first in 3 of 78 plain overlayers, and in 33 of 76 rebuilt layers. Those 33 differed by a median 3% of the mean reaction energy (0.04 eV), and four by over 10%. On the same structures and one k-point, VASP differed from our DFT code by a mean 0.7% in both 173 reaction energies (0.01 eV) and 100 removal energies (0.03 eV). Lower structures can still have been missed. A rebuilt layer's shift of levels depends on the structure that its search ended in, which all the methods share. In 76 such layers a second search moved it by a mean 22% (0.24 eV) in r²SCAN+rVV10, and by up to 2 eV, with a change of sign. It moved 78 plain overlayers' shifts by a mean 4%, and seven of those by 0.05 to 0.5 eV.", "lowest_structure_in_r²SCAN+rVV10": "Back bonds broken in the cell: 27. Added atoms that lie beneath a neighbour: 9. Atoms other than H, N, O, S and halogens that lie over 1.2 Å from the starting places that they best match: 21 Nb (up to 3.5 Å; 12 lifted by over 1.5 Å, and at most 3.1). With so many moved, another matching of the atoms could give far fewer broken and new bonds. New bonds among the surface's own atoms: 13 Nb–Nb.", "reaction_energies_eV (negative is downhill)": [{"reaction": "1/2 S₂(g) → S(surface)", "mean_from_the_starting_surface": {"r²SCAN+rVV10": -3.33, "RPBE": -2.54, "rev-vdW-DF2": -3.12}, "methods_on_its_sign": "they agree", "mean_from_12_to_18_in_the_cell": {"r²SCAN+rVV10": -2.89, "RPBE": -2.09, "rev-vdW-DF2": -2.78}}, {"reaction": "S(g) → S(surface)", "mean_from_the_starting_surface": {"r²SCAN+rVV10": -5.75, "RPBE": -4.88, "rev-vdW-DF2": -5.58}, "methods_on_its_sign": "they agree"}, {"reaction": "H₂S(g) → S(surface) + H₂(g)", "mean_from_the_starting_surface": {"r²SCAN+rVV10": -2.51, "RPBE": -1.77, "rev-vdW-DF2": -2.35}, "methods_on_its_sign": "they agree"}], "taking_off_an_atom": {"about": "The energy to take one atom of the surface into the gas, alone or with ligands from within 5 Å. PET-MAD-S ranked up to 12 unlike atoms that have enough within that reach, mostly with only their own and the nearest others, and DFT relaxed what the easiest of those left behind. That had no further search, so each value is an upper bound on its reaction's energy in this cell. A lone atom was taken from a modified site. Bonds and moves are net changes, since a like atom can drop into the hole. Only these products were tried.", "from_this_surface": [{"leaves_as": "NbS(g)", "its_unpaired_electrons_in_r²SCAN+rVV10": 3, "energy_eV": {"r²SCAN+rVV10": 4.25, "RPBE": 3.2, "rev-vdW-DF2": 4.42}, "methods_on_the_sign": "they agree", "bonds_cut": {"Nb–S": 4}, "its_ligands": "It had 1 of its 1 ligand already.", "atoms_tried": 12, "largest_move_of_the_rest_Å": 0.23}], "from_the_starting_surface": [{"leaves_as": "Nb(g)", "its_unpaired_electrons_in_r²SCAN+rVV10": 5, "energy_eV": {"r²SCAN+rVV10": 8.08, "RPBE": 7.62, "rev-vdW-DF2": 8.63}, "methods_on_the_sign": "they agree", "bonds_cut": {"Nb–Nb": 6}, "atoms_tried": 2, "largest_move_of_the_rest_Å": 0.13}]}, "the_modified_layer": {"about": "All in r²SCAN+rVV10, as means over each group. For the surface's own atoms, two numbers are the values before and after the modification. Bonds are judged by distance. A back bond joins two of the starting surface's atoms, other than H and terminal groups, and counts as broken once it's 25% longer or another atom has gone into it. ICOHP (more negative for a stronger covalent bond, and not a bond energy) and the bond order ICOBI come from our DFT code's own, still provisional projection, and compare only between bonds of the same elements. Bader's charges are left out where their basins are in doubt. Löwdin's depend on the projection, and show only trends.", "added_atoms": [{"atoms": "7 S, bonded to 5 Nb", "height_over_those_Å": 1.17, "Bader_charge_e": -1.14, "Löwdin_charge_e": -0.24, "S–Nb": {"length_Å": 2.569, "range_Å": [2.32, 2.82], "ICOHP_eV": -2.59, "ICOBI": 0.42}}, {"atoms": "4 S, bonded to 8 Nb, with at least one of those over 0.6 Å above it", "height_over_those_Å": -0.12, "Bader_charge_e": -1.44, "Löwdin_charge_e": -0.06, "S–Nb": {"length_Å": 2.606, "range_Å": [2.41, 2.72], "ICOHP_eV": -2.12, "ICOBI": 0.29}}, {"atoms": "4 S, bonded to 7 Nb, with at least one of those over 0.6 Å above it", "height_over_those_Å": -0.29, "Bader_charge_e": -1.46, "Löwdin_charge_e": -0.03, "S–Nb": {"length_Å": 2.532, "range_Å": [2.46, 2.62], "ICOHP_eV": -2.47, "ICOBI": 0.34}}, {"atoms": "1 S, bonded to 4 Nb", "height_over_those_Å": 1.33, "Bader_charge_e": -1.07, "Löwdin_charge_e": -0.33, "S–Nb": {"length_Å": 2.548, "ICOHP_eV": -2.75, "ICOBI": 0.45}}, {"atoms": "1 S, bonded to 6 Nb, with at least one of those over 0.6 Å above it", "height_over_those_Å": 0.32, "Bader_charge_e": -1.31, "Löwdin_charge_e": -0.08, "S–Nb": {"length_Å": 2.481, "range_Å": [2.41, 2.63], "ICOHP_eV": -2.75, "ICOBI": 0.38}}, {"atoms": "1 S, bonded to 1 Nb", "height_over_those_Å": 2.15, "Bader_charge_e": -0.68, "Löwdin_charge_e": -0.26, "S–Nb": {"length_Å": 2.161, "ICOHP_eV": -7.88, "ICOBI": 2.02}}], "lowest_and_highest_added_atom_over_the_starting_top_Å": [-2.66, 5.27], "mean_distance_to_the_nearest_like_added_atom_Å": {"S": 3.29}, "the_surface's_atoms": [{"atoms": "4 Nb, bonded to 1 S of the added atoms", "rise_Å": -0.12, "Bader_charge_e": [0.02, 0.19], "change_of_Löwdin_charge_e": 0.06, "back_bonds_an_atom": {"before": 8.0, "kept": 6.0, "broken": 2.0, "new": {"Nb": 0.5}}, "kept_back_bonds": {"to": "Nb", "length_Å": [2.85, 2.808], "ICOHP_eV": [-1.85, -2.05], "ICOBI": [0.447, 0.512]}}, {"atoms": "9 Nb, bonded to 2 S of the added atoms", "rise_Å": 0.1, "Bader_charge_e": [0.0, 0.37], "change_of_Löwdin_charge_e": 0.06, "back_bonds_an_atom": {"before": 7.8, "kept": 7.3, "broken": 0.4, "new": {"Nb": 0.6}}, "kept_back_bonds": {"to": "Nb", "length_Å": [2.849, 2.994], "ICOHP_eV": [-1.87, -1.56], "ICOBI": [0.46, 0.404]}}, {"atoms": "3 lifted Nb, bonded to 2 S of the added atoms", "rise_Å": 2.3, "Bader_charge_e": [0.1, 0.41], "change_of_Löwdin_charge_e": 0.04, "back_bonds_an_atom": {"before": 8.0, "kept": 5.0, "broken": 3.0, "new": {"Nb": 4.0}}, "kept_back_bonds": {"to": "Nb", "length_Å": [2.822, 2.992], "ICOHP_eV": [-1.94, -1.52], "ICOBI": [0.497, 0.379]}}, {"atoms": "3 Nb, bonded to 3 S of the added atoms", "rise_Å": 0.04, "Bader_charge_e": [-0.1, 0.64], "change_of_Löwdin_charge_e": 0.12, "back_bonds_an_atom": {"before": 6.0, "kept": 5.3, "broken": 0.7, "new": {"Nb": 4.0}}, "kept_back_bonds": {"to": "Nb", "length_Å": [2.824, 3.18], "ICOHP_eV": [-2.13, -1.07], "ICOBI": [0.603, 0.279]}}, {"atoms": "1 lifted Nb, bonded to 3 S of the added atoms", "rise_Å": 2.38, "Bader_charge_e": [0.1, 0.62], "change_of_Löwdin_charge_e": 0.05, "back_bonds_an_atom": {"before": 8.0, "kept": 5.0, "broken": 3.0, "new": {"Nb": 3.0}}, "kept_back_bonds": {"to": "Nb", "length_Å": [2.82, 3.024], "ICOHP_eV": [-1.94, -1.43], "ICOBI": [0.498, 0.38]}}, {"atoms": "7 Nb, bonded to 4 S of the added atoms", "rise_Å": 0.63, "Bader_charge_e": [0.1, 0.78], "change_of_Löwdin_charge_e": 0.11, "back_bonds_an_atom": {"before": 8.0, "kept": 5.9, "broken": 2.1, "new": {"Nb": 2.0}}, "kept_back_bonds": {"to": "Nb", "length_Å": [2.843, 3.213], "ICOHP_eV": [-1.87, -0.98], "ICOBI": [0.454, 0.268]}}, {"atoms": "7 lifted Nb, bonded to 4 S of the added atoms", "rise_Å": 1.7, "Bader_charge_e": [-0.1, 0.89], "change_of_Löwdin_charge_e": 0.36, "back_bonds_an_atom": {"before": 6.0, "kept": 5.0, "broken": 1.0, "new": {"Nb": 2.3}}, "kept_back_bonds": {"to": "Nb", "length_Å": [2.837, 3.196], "ICOHP_eV": [-2.14, -0.97], "ICOBI": [0.602, 0.287]}}, {"atoms": "1 Nb, bonded to 5 S of the added atoms", "rise_Å": 0.35, "Bader_charge_e": [0.1, 1.08], "change_of_Löwdin_charge_e": 0.09, "back_bonds_an_atom": {"before": 8.0, "kept": 6.0, "broken": 2.0, "new": {"Nb": 3.0}}, "kept_back_bonds": {"to": "Nb", "length_Å": [2.841, 3.268], "ICOHP_eV": [-1.87, -0.74], "ICOBI": [0.46, 0.207]}}, {"atoms": "1 lifted Nb, bonded to 5 S of the added atoms", "rise_Å": 3.12, "Bader_charge_e": [-0.1, 1.7], "change_of_Löwdin_charge_e": 0.52, "back_bonds_an_atom": {"before": 6.0, "kept": 2.0, "broken": 4.0}, "kept_back_bonds": {"to": "Nb", "length_Å": [2.854, 3.385], "ICOHP_eV": [-2.15, -0.55], "ICOBI": [0.599, 0.199]}}], "broken_back_bonds_in_the_cell": 27}, "levels_eV": {"work_function_before_and_after": {"r²SCAN+rVV10": [4.69, 4.84], "RPBE": [4.38, 4.65], "rev-vdW-DF2": [4.72, 4.94]}, "its_change": {"r²SCAN+rVV10": 0.15, "RPBE": 0.27, "rev-vdW-DF2": 0.22}}, "other_structures": {"others_that_r²SCAN+rVV10_relaxed_to_within_0.01_to_0.2_eV_a_cell": 0, "some_with_other_sites_or_bonds (which needn't be the next lowest)": [{"r²SCAN+rVV10_energy_above_this_one_eV_a_cell": 1.22, "added_atoms": "6 S bonded to 4 Nb; 4 S bonded to 5 Nb, with at least one of those over 0.6 Å above it; 4 S bonded to 6 Nb, with at least one of those over 0.6 Å above it; 2 S bonded to 3 Nb; 2 S bonded to 7 Nb, with at least one of those over 0.6 Å above it. Broken bonds of the surface's own: 34. New ones: 12."}, {"r²SCAN+rVV10_energy_above_this_one_eV_a_cell": 1.28, "added_atoms": "7 S bonded to 5 Nb, with at least one of those over 0.6 Å above it; 6 S bonded to 4 Nb; 2 S bonded to 7 Nb, with at least one of those over 0.6 Å above it; 1 S bonded to 4 Nb, with at least one of those over 0.6 Å above it; 1 S bonded to 5 Nb; 1 S bonded to 6 Nb, with at least one of those over 0.6 Å above it. Broken bonds of the surface's own: 35. New ones: 12."}]}, "structure": {"about": "Relaxed in r²SCAN+rVV10, in Cartesian Å, and without its 24 deepest atoms.", "cell": [[10.925, 0.0, 0.0], [-3.973, 8.427, 0.0], [0.0, 0.0, 29.0]], "added": ["S 10.15 0.92 16.49", "S 6.20 4.21 13.94", "S 3.87 8.27 13.93", "S 4.92 1.07 13.90", "S -0.25 6.33 13.90", "S 2.95 5.24 13.90", "S 1.84 2.16 13.83", "S -1.42 3.21 13.80", "S -3.42 7.40 13.79", "S -0.46 1.08 11.78", "S 4.20 8.40 8.75", "S 6.21 4.21 8.75", "S -0.24 6.32 8.72", "S 1.78 2.11 8.70", "S 4.98 1.04 8.61", "S 3.00 5.26 8.61", "S -1.50 3.19 8.56", "S 7.45 7.36 8.56"], "others": ["Nb 9.91 0.82 14.34", "Nb 5.10 6.27 12.96", "Nb 7.08 2.05 12.96", "Nb 4.00 3.18 12.92", "Nb 8.35 5.23 12.91", "Nb 0.81 4.28 12.89", "Nb 2.82 0.01 12.89", "Nb 1.86 7.32 12.86", "Nb 8.23 0.02 11.36", "Nb 6.24 4.23 11.32", "Nb 1.74 2.12 11.29", "Nb -0.29 6.30 11.28", "Nb 4.96 1.07 11.26", "Nb 2.98 5.27 11.26", "Nb -1.49 3.18 11.25", "Nb -3.47 7.36 11.24", "Nb 5.21 6.32 9.68", "Nb 7.20 2.10 9.67", "Nb -1.27 8.41 9.64", "Nb 0.74 4.20 9.63", "Nb 1.96 7.38 9.58", "Nb 3.97 3.18 9.57", "Nb 8.45 5.23 9.53", "Nb -0.47 1.01 9.34", "Nb 4.91 4.94 6.77", "Nb 6.89 0.73 6.77", "Nb 5.51 7.70 6.76", "Nb 7.50 3.48 6.76", "Nb 0.02 7.79 6.75", "Nb -0.51 4.86 6.75", "Nb 2.01 3.58 6.74", "Nb 1.47 0.65 6.74", "Nb 4.43 2.21 6.54", "Nb 2.43 6.42 6.53", "Nb 9.98 2.00 6.51", "Nb 7.99 6.21 6.51"]}, "run_times": ["r²SCAN+rVV10 relaxation of the starting surface in our DFT code, with other functionals' single points (60 atoms): 4,044 s on 16 vCPUs (Intel Xeon).", "r²SCAN+rVV10 relaxations of a gas in our DFT code, with other functionals' single points, 6 runs (1 to 3 atoms): 29 to 966 s each on 8 vCPUs (AMD EPYC, AMD EPYC 9755).", "relaxations with the treatment undone, on the learned potential PET-MAD-S (1.6): 13 s on 32 vCPUs (AMD EPYC 9755).", "r²SCAN+rVV10 relaxations of the surfaces that products leave behind, in our DFT code, with other functionals' single points, 2 runs (59 to 76 atoms): 915 to 1,626 s each on 32 vCPUs (AMD EPYC, AMD EPYC 9755).", "basin hopping on the learned potentials PET-MAD-XS and PET-MAD-S (1.6), 3 runs (78 atoms): 1,543 to 2,716 s each on 16 vCPUs (AMD EPYC, Intel Xeon).", "random changes to structures, with no calculation: 6 s on 4 vCPUs (AMD EPYC).", "relaxations with a learned potential, and not DFT, 2 runs (78 atoms): 4 to 15 s each on one shared H100.", "r²SCAN+rVV10 relaxations of a coverage's candidates in our DFT code, with other functionals' single points, 4 runs (78 atoms): 1,997 to 6,088 s each on 32 vCPUs (AMD EPYC, AMD EPYC 9755, Intel Xeon 6975P-C).", "a look for atoms to remove, on the learned potential PET-MAD-S (1.6): 56 s on 32 vCPUs (AMD EPYC 9755)."]}